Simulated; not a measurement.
{"formula": "CaBiO3", "space_group": "R3", "property": "Bader charges", "method": {"name": "r²SCAN, with Bader's analysis of the density", "program": "our DFT code", "known_error": "In our tests on over 100 crystals, our DFT code's and VASP's mean charges of an element differed by 0.01 e in the median, and by about 0.3 e at most, in perchlorates, where our DFT code's match a calculation with all the electrons."}, "notes": ["Sites are numbered by element in the order of the structure's list, and are given only where an element's atoms differ by 0.05 e or more.", "A Bader charge is not an oxidation state: in a salt it's usually smaller, and in an alloy it also counts how the atoms share the space.", "Our own script averages the atoms' charges, and gives any maximum of the density on a bond between two like atoms of a non-metal or metalloid to those atoms.", "The values leave out spin–orbit coupling.", "The remaining notes are on the crystal's structure and ground state.", "The gap in r²SCAN is typically 20 to 30% too narrow, by our tests."], "values": {"mean_charges_e": {"Ca": 1.6, "Bi": 2.23, "O": -1.28}, "charges_of_unlike_sites_e": {"Bi1": 1.95, "Bi2": 2.52}, "mean_basin_volumes_Å3": {"Ca": 12.2, "Bi": 15.8, "O": 15.6}}, "structure": {"cell": {"a": 5.818, "c": 15.287}, "sites": [["Ca", "3a", 0, 0, 0], ["Ca", "3a", 0, 0, 0.494], ["Bi", "3a", 0, 0, 0.2181], ["Bi", "3a", 0, 0, 0.7081], ["O", "9b", 0.0443, 0.7081, 0.7734], ["O", "9b", 0.0612, 0.3761, 0.2813]], "relaxed_in": "r²SCAN", "starting_structure": "a calculated one from the Alexandria database"}, "ground_state": {"method": "r²SCAN", "program": "our DFT code", "energy_above_hull_meV_per_atom": 20, "magnetic_order": "none"}, "notes_on_the_results": {"notes": ["The remaining notes are on the crystal's structure and ground state.", "The crystal lies 20 meV per atom above another structure of this formula, one from OQMD in space group R3 too but with its atoms arranged differently."]}, "run_times": {"this_property": ["Our DFT code, r²SCAN single point with Bader charges (10 atoms, 320 k-points): 15 s on 4 vCPUs (AMD EPYC)."]}}